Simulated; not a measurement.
{"formula": "SrAg2NiF6", "space_group": "P2_1/c", "property": "phonon spectrum", "method": {"name": "harmonic phonons by finite displacements in r²SCAN+U", "program": "Our DFT code for the forces and phonopy 4.13 for the interpolation, with our own scripts for the force constants and sums", "known_error": "In our tests of r²SCAN, 11 of 136 crystals with a measured structure had an imaginary mode, and in 7 crystals whose lowest mode was at 20i to 73i cm⁻¹, VASP's lay within 9 cm⁻¹ of it."}, "notes": ["The force constants are from frozen waves at 8 distinct wavevectors, on a superlattice that is at least 11 Å across.", "The LO–TO splitting is from Born charges and ε∞ found by perturbation theory in our DFT code with PBEsol+U, on the crystal as relaxed in PBEsol+U, with a U of 6.2 eV on Ni, so the longitudinal modes and the highest frequency are less sure than the rest.", "The optical frequencies at Γ are without the shift of the longitudinal modes.", "The zone's boundary is listed only where a wave doubles the cell.", "The dispersion's lines are in the reciprocal axes of the conventional cell, and run from Γ up to the wave that doubles the primitive cell. A point with * is interpolated, which is least sure for the lowest branches, and can make a real mode imaginary. At ζ = 0 the longitudinal modes have their shift for that direction.", "A negative frequency is an imaginary one.", "Wavevectors q are in the reciprocal axes of the conventional cell.", "The remaining notes are on the crystal's structure and ground state.", "In our tests on five chlorides and bromides, the gap in r²SCAN with a U was up to 1.5 eV too narrow. We have tested no fluoride, whose gap may be several eV too narrow.", "r²SCAN+U can choose the wrong magnetic order, or give one to a crystal that really has none."], "caution": "Some of these results are doubtful; see the notes after them.", "structure": {"cell": {"a": 5.79, "b": 5.989, "c": 10.022, "beta": 123.95}, "sites": [["Ag", "4e", 0.2725, 0.059, 0.7518], ["Sr", "2a", 0, 0, 0], ["Ni", "2d", 0.5, 0, 0.5], ["F", "4e", 0.1535, 0.0567, 0.277], ["F", "4e", 0.2845, 0.6786, 0.0626], ["F", "4e", 0.4025, 0.2217, 0.072]], "relaxed_in": "r²SCAN+U (U = 2.4 eV on Ni)", "starting_structure": "a calculated one from the Alexandria database"}, "values": {"has_imaginary_modes": true, "most_imaginary_frequency_cm-1": -16, "most_imaginary_at": "q = (1/2, 0, 0)", "highest_frequency_cm-1": 459, "optical_frequencies_at_gamma_cm-1": [46, 53, 55, 58, 63, 66, 68, 71, 75, 82, 84, 85, 87, 98, 98, 98, 108, 123, 124, 130, 132, 136, 149, 155, 174, 175, 179, 183, 187, 193, 200, 220, 231, 235, 247, 248, 251, 256, 259, 265, 276, 281, 286, 302, 321, 326, 344, 349, 360, 368, 373, 382, 382, 414, 416, 455, 457], "highest_longitudinal_frequency_at_gamma_cm-1": 458, "frequencies_at_zone_boundary_cm-1": {"q = (1/2, 0, 0)": [-16, 25, 30, 36, 52, 57, 59, 62, 67, 67, 72, 77, 78, 86, 91, 110, 110, 117, 118, 121, 134, 134, 136, 138, 148, 149, 149, 164, 172, 176, 182, 192, 197, 200, 222, 228, 232, 235, 239, 241, 249, 259, 261, 275, 300, 304, 310, 311, 327, 331, 344, 349, 375, 376, 390, 393, 444, 450, 456, 457], "q = (0, 1/2, 1/2)": [11, 11, 48, 48, 48, 48, 55, 55, 61, 61, 80, 80, 84, 84, 112, 112, 112, 112, 122, 122, 132, 132, 137, 137, 145, 145, 158, 158, 179, 179, 191, 191, 193, 193, 229, 229, 235, 235, 247, 247, 254, 254, 271, 271, 297, 297, 298, 298, 325, 325, 352, 352, 371, 371, 400, 400, 447, 447, 458, 458], "q = (0, 0, 1/2)": [28, 28, 37, 37, 47, 47, 64, 64, 69, 69, 78, 78, 81, 81, 88, 88, 102, 102, 110, 110, 114, 114, 143, 143, 145, 145, 169, 169, 175, 175, 190, 190, 196, 196, 231, 231, 238, 238, 244, 244, 257, 257, 277, 277, 294, 294, 305, 305, 335, 335, 350, 350, 382, 382, 405, 405, 421, 421, 457, 457], "q = (1/2, 1/2, 0)": [32, 32, 44, 44, 53, 53, 57, 57, 64, 64, 76, 76, 86, 86, 92, 92, 98, 98, 105, 105, 135, 135, 137, 137, 149, 149, 167, 167, 177, 177, 190, 190, 197, 197, 227, 227, 241, 241, 243, 243, 253, 253, 259, 259, 304, 304, 316, 316, 331, 331, 363, 363, 382, 382, 399, 399, 414, 414, 455, 455], "q = (1/2, 0, 1/2)": [36, 36, 42, 42, 50, 50, 59, 59, 62, 62, 66, 66, 82, 82, 97, 97, 98, 98, 127, 127, 133, 133, 135, 135, 147, 147, 167, 167, 178, 178, 183, 183, 194, 194, 227, 227, 232, 232, 239, 239, 253, 253, 268, 268, 300, 300, 319, 319, 336, 336, 349, 349, 365, 365, 390, 390, 446, 446, 457, 457], "q = (0, 1/2, 0)": [38, 38, 45, 45, 48, 48, 62, 62, 65, 65, 72, 72, 80, 80, 93, 93, 113, 113, 122, 122, 129, 129, 138, 138, 143, 143, 164, 164, 176, 176, 187, 187, 199, 199, 225, 225, 237, 237, 245, 245, 257, 257, 271, 271, 296, 296, 304, 304, 336, 336, 352, 352, 365, 365, 397, 397, 445, 445, 459, 459], "q = (1/2, 1/2, 1/2)": [40, 40, 45, 45, 49, 49, 64, 64, 66, 66, 72, 72, 91, 91, 92, 92, 98, 98, 100, 100, 115, 115, 133, 133, 155, 155, 169, 169, 181, 181, 191, 191, 196, 196, 219, 219, 239, 239, 241, 241, 261, 261, 271, 271, 292, 292, 325, 325, 334, 334, 364, 364, 386, 386, 387, 387, 415, 415, 454, 454]}, "dispersion_cm-1": {"(ζ, 0, 0)": {"ζ = 0": [0, 0, 0, 46, 53, 55, 58, 65, 66, 69, 71, 75, 82, 84, 87, 89, 98, 98, 102, 108, 123, 124, 130, 136, 143, 152, 155, 175, 177, 179, 187, 192, 193, 205, 220, 231, 235, 247, 248, 251, 257, 265, 270, 281, 285, 302, 302, 321, 326, 344, 349, 368, 371, 373, 382, 395, 416, 447, 455, 457], "ζ = 1/4*": [16, 26, 38, 39, 51, 55, 56, 65, 66, 68, 73, 76, 83, 86, 87, 94, 101, 107, 108, 115, 120, 127, 131, 141, 141, 153, 166, 166, 174, 178, 187, 190, 194, 202, 223, 233, 234, 239, 243, 248, 253, 261, 264, 271, 292, 307, 309, 315, 328, 337, 348, 349, 374, 375, 387, 394, 435, 446, 456, 456], "ζ = 1/2": [-16, 25, 30, 36, 52, 57, 59, 62, 67, 67, 72, 77, 78, 86, 91, 110, 110, 117, 118, 121, 134, 134, 136, 138, 148, 149, 149, 164, 172, 176, 182, 192, 197, 200, 222, 228, 232, 235, 239, 241, 249, 259, 261, 275, 300, 304, 310, 311, 327, 331, 344, 349, 375, 376, 390, 393, 444, 450, 456, 457]}, "(0, ζ, 0)": {"ζ = 0": [0, 0, 0, 47, 53, 55, 61, 63, 66, 68, 71, 75, 83, 84, 85, 87, 98, 98, 98, 108, 123, 124, 132, 132, 137, 149, 167, 174, 175, 179, 183, 189, 200, 203, 220, 235, 239, 248, 251, 256, 259, 265, 276, 277, 281, 286, 302, 321, 326, 344, 349, 360, 368, 373, 382, 406, 414, 455, 457, 458], "ζ = 1/4*": [24, 31, 44, 46, 51, 56, 56, 58, 67, 68, 70, 76, 83, 85, 90, 92, 102, 103, 105, 113, 120, 121, 135, 136, 142, 153, 168, 171, 180, 180, 186, 187, 196, 197, 221, 229, 240, 245, 246, 253, 254, 263, 271, 277, 284, 289, 306, 315, 329, 344, 350, 355, 364, 367, 392, 403, 426, 454, 456, 459], "ζ = 1/2": [38, 38, 45, 45, 48, 48, 62, 62, 65, 65, 72, 72, 80, 80, 93, 93, 113, 113, 122, 122, 129, 129, 138, 138, 143, 143, 164, 164, 176, 176, 187, 187, 199, 199, 225, 225, 237, 237, 245, 245, 257, 257, 271, 271, 296, 296, 304, 304, 336, 336, 352, 352, 365, 365, 397, 397, 445, 445, 459, 459]}, "(0, 0, ζ)": {"ζ = 0": [0, 0, 0, 46, 53, 55, 58, 66, 66, 71, 74, 75, 82, 84, 87, 91, 98, 98, 98, 108, 123, 124, 130, 136, 137, 155, 162, 175, 179, 182, 187, 191, 193, 202, 220, 231, 235, 247, 248, 251, 256, 265, 272, 281, 285, 292, 302, 321, 326, 344, 349, 368, 373, 382, 382, 408, 416, 427, 455, 457], "ζ = 1/4*": [16, 19, 37, 42, 46, 48, 60, 65, 66, 72, 75, 78, 79, 86, 91, 92, 97, 98, 104, 112, 117, 119, 135, 137, 144, 154, 159, 173, 180, 181, 188, 191, 191, 200, 224, 233, 236, 245, 245, 248, 254, 263, 274, 280, 288, 296, 300, 316, 329, 341, 349, 354, 381, 382, 393, 408, 417, 426, 456, 457], "ζ = 1/2": [28, 28, 37, 37, 47, 47, 64, 64, 69, 69, 78, 78, 81, 81, 88, 88, 102, 102, 110, 110, 114, 114, 143, 143, 145, 145, 169, 169, 175, 175, 190, 190, 196, 196, 231, 231, 238, 238, 244, 244, 257, 257, 277, 277, 294, 294, 305, 305, 335, 335, 350, 350, 382, 382, 405, 405, 421, 421, 457, 457]}}, "density_of_states": {"bin_width_cm-1": 25, "percent_of_modes": [1, 7, 11, 8, 8, 7, 5, 9, 2, 9, 6, 2, 4, 4, 5, 3, 2, 2, 4], "percent_imaginary": "<0.1"}, "mean_frequency_cm-1": null, "zero_point_energy_meV_per_atom": null, "vibrational_entropy_J_per_K_mol_atoms": null, "isochoric_heat_capacity_J_per_K_mol_atoms": null}, "ground_state": {"method": "r²SCAN+U", "program": "our DFT code", "energy_above_hull_meV_per_atom": 62, "magnetic_order": "ferromagnetic", "kind_of_order_is_decided_in_this_method": false}, "notes_on_the_results": {"notes": ["There are imaginary modes at 1 of the 8 wavevectors that were calculated. The lowest calculated mode is 16i cm⁻¹ at q = (1/2, 0, 0). It has 41% of its kinetic energy on Ag, 34% on F and 25% on Sr. F moves furthest. So the crystal would probably distort at 0 K, unless zero-point motion prevents it. Heat can make such a structure stable, which harmonic phonons can't show.", "The sums over the modes don't count as values, since they need every mode to be real. With every imaginary mode taken as a real one of the same size, the sums over the zone give a mean frequency of 201 cm⁻¹, a zero-point energy of 37.5 meV per atom, and at 298 K an entropy of 32.7 and a heat capacity of 22.6 J/(K·mol of atoms). The lowest gap in the spectrum runs from 211 to 219 cm⁻¹.", "The forces are those of its calculated ferromagnetic order at 0 K.", "The remaining notes are on the crystal's structure and ground state.", "The magnetic order is undecided, since the lowest states are too close to rank with confidence."]}, "run_times": {"this_property": ["Our DFT code, r²SCAN+U single point, 145 runs (spin-polarised): from 11 s (20 atoms, 64 k-points) to 2.9 min (40 atoms, 32 k-points) on 16 vCPUs, summing to 2.9 h.", "Our DFT code, PBEsol+U single point (20 atoms, 36 k-points, spin-polarised): 33 s on 4 vCPUs (Intel Xeon).", "Our DFT code, PBEsol+U single point (20 atoms, 140 k-points, spin-polarised): 25 s on 16 vCPUs (Intel Xeon).", "Our DFT code, PBEsol+U relaxation (20 atoms, 36 k-points, spin-polarised, 5 steps): 12 s on 16 vCPUs (Intel Xeon).", "Our DFT code, PBEsol+U single point with band energies, 2 runs (20 atoms, 140 k-points, spin-polarised): 17 s (bands at 97 k-points) and 17 s (bands at 20 k-points) on 16 vCPUs.", "Our DFT code, PBEsol+U DFPT permittivity and Born charges with their ground state (20 atoms, 60 k-points, further k-points of its own for the field's response, spin-polarised): 61 s on 16 vCPUs (AMD EPYC).", "phonopy, phonon spectrum and thermal properties from given force constants (20 atoms): 5 s on 4 vCPUs (AMD EPYC).", "phonopy, phonon density of states from given force constants (20 atoms): 2 s on 4 vCPUs (AMD EPYC).", "phonopy, phonon dispersion from given force constants (20 atoms): 1 s on 4 vCPUs (AMD EPYC).", "Together these used 48 vCPU-hours."]}}